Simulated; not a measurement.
{"series": "Na through openings in monolayer 1T-PtSe₂", "what_changes": "the opening", "about": "These values are gathered from the members' own records, and the series may have further members that aren't given here. A pair of members is compared in the methods that have both. The methods disagree on it if two put it in opposite orders, each by more than any stated margin, and it's otherwise too close to tell if one is within that margin. Signs are counted likewise. A percentage is null where the mean size is within the margin. Agreement between methods doesn't show that they're right.", "quantities": [{"quantity": "the barrier for one neutral atom to pass through, from where it lands on the upper face (0 where it falls into the opening; a low one can hide a deep trap, as it leaves out the energy to get away), in eV", "methods_and_checks": ["Plane-wave PAW DFT in our DFT code, on a neutral, free-standing sheet. r²SCAN+rVV10 (in TaS₂ and NbS₂, rev-vdW-DF2) relaxed the minima and paths, which the learned potential PET-MAD-S 1.6 proposed, and the other functionals are single points at its structures. The barriers are unchecked, as we found no measured one for a metal's passage through a known opening. Against related measurements, mostly on supported sheets or bulk crystals, r²SCAN+rVV10 missed two of our marks. Taking a top under the free atom's energy plus 0.3 eV as passable, it gave 4 of 5 reported outcomes (3 of them inferred with DFT's help), but not the only one that was blocked, Au at bilayer silica. For K on graphene it gave a binding 46% (0.46 eV) stronger, and a height just over 7% lower, than those on graphite, against marks of 25% and 7%. It met our marks on 6 bond lengths in graphene's holes (1.2% off on average; 4 are EXAFS fits of N-doped carbon powders) and on adatoms' sites and magnetism (5 of 6 right, but not Co's site). The search can miss a lower path or minimum. A second one, with other random starts and twice the effort, moved 5 of 58 random cases' barriers by over 0.1 eV: one down by 0.4 eV (53%), and four up by 8 to 14%. Another learned potential led DFT to a barrier over 0.1 eV lower in 2 of 27 (by 4 to 5%), and to such a deeper minimum in 1 of 28 (by 7% of its binding). Cells about twice as large moved 10 barriers by 0.05 eV on average (1.5% of their mean, but 45% of the smallest), and their binding energies by up to 7%, though the cases that depend most on the k-mesh weren't among them. In 4 cases VASP, on the same structures, differed by up to 0.02 eV in the barrier (at most 8%) and up to 0.13 eV in the binding energy (29% of that one)."], "members": [{"member": "no defect", "r²SCAN+rVV10": 4.14, "HSE06+rVV10": 4.32, "rev-vdW-DF2": 3.79, "RPBE": 3.76}, {"member": "one Pt vacancy", "r²SCAN+rVV10": 0.95, "HSE06+rVV10": 1.2, "rev-vdW-DF2": 0.83, "RPBE": 0.66}, {"member": "one Se vacancy in the upper face", "r²SCAN+rVV10": 2.92, "HSE06+rVV10": 2.82, "rev-vdW-DF2": 2.83, "RPBE": 2.76}, {"member": "two Se vacancies, one in each face and as close as they can be", "r²SCAN+rVV10": 1.71, "HSE06+rVV10": 1.65, "rev-vdW-DF2": 1.7, "RPBE": 1.72}], "agreement": {"margin": 0.1, "all methods": {"on_each_member's_sign": {"agree": 4, "disagree": 0}, "on_each_pair's_order": {"agree": 6, "disagree": 0}}, "HSE06+rVV10 against r²SCAN+rVV10": {"on_each_member's_sign": {"agree": 4, "disagree": 0}, "on_each_pair's_order": {"agree": 6, "disagree": 0}, "mean_difference": 0.0675, "mean_absolute_difference_as_percent_of_the_mean_size": 6.1, "mean_absolute_difference_in_changes_between_members_as_percent_of_their_mean_size": 12.0}, "rev-vdW-DF2 against r²SCAN+rVV10": {"on_each_member's_sign": {"agree": 4, "disagree": 0}, "on_each_pair's_order": {"agree": 6, "disagree": 0}, "mean_difference": -0.142, "mean_absolute_difference_as_percent_of_the_mean_size": 5.9, "mean_absolute_difference_in_changes_between_members_as_percent_of_their_mean_size": 9.7}, "RPBE against r²SCAN+rVV10": {"on_each_member's_sign": {"agree": 4, "disagree": 0}, "on_each_pair's_order": {"agree": 6, "disagree": 0}, "mean_difference": -0.205, "mean_absolute_difference_as_percent_of_the_mean_size": 8.6, "mean_absolute_difference_in_changes_between_members_as_percent_of_their_mean_size": 12.1}}}, {"quantity": "the atom's binding energy in the deepest minimum that was found at the opening with the sheet's atoms in their places, from the free atom (positive where it binds), in eV", "methods_and_checks": ["Plane-wave PAW DFT in our DFT code, on a neutral, free-standing sheet. r²SCAN+rVV10 (in TaS₂ and NbS₂, rev-vdW-DF2) relaxed the minima and paths, which the learned potential PET-MAD-S 1.6 proposed, and the other functionals are single points at its structures. The barriers are unchecked, as we found no measured one for a metal's passage through a known opening. Against related measurements, mostly on supported sheets or bulk crystals, r²SCAN+rVV10 missed two of our marks. Taking a top under the free atom's energy plus 0.3 eV as passable, it gave 4 of 5 reported outcomes (3 of them inferred with DFT's help), but not the only one that was blocked, Au at bilayer silica. For K on graphene it gave a binding 46% (0.46 eV) stronger, and a height just over 7% lower, than those on graphite, against marks of 25% and 7%. It met our marks on 6 bond lengths in graphene's holes (1.2% off on average; 4 are EXAFS fits of N-doped carbon powders) and on adatoms' sites and magnetism (5 of 6 right, but not Co's site). The search can miss a lower path or minimum. A second one, with other random starts and twice the effort, moved 5 of 58 random cases' barriers by over 0.1 eV: one down by 0.4 eV (53%), and four up by 8 to 14%. Another learned potential led DFT to a barrier over 0.1 eV lower in 2 of 27 (by 4 to 5%), and to such a deeper minimum in 1 of 28 (by 7% of its binding). Cells about twice as large moved 10 barriers by 0.05 eV on average (1.5% of their mean, but 45% of the smallest), and their binding energies by up to 7%, though the cases that depend most on the k-mesh weren't among them. In 4 cases VASP, on the same structures, differed by up to 0.02 eV in the barrier (at most 8%) and up to 0.13 eV in the binding energy (29% of that one)."], "members": [{"member": "no defect", "r²SCAN+rVV10": 1.71, "HSE06+rVV10": 1.61, "rev-vdW-DF2": 1.49, "RPBE": 1.22}, {"member": "one Pt vacancy", "r²SCAN+rVV10": 2.77, "HSE06+rVV10": 2.36, "rev-vdW-DF2": 2.4, "RPBE": 2.14}, {"member": "one Se vacancy in the upper face", "r²SCAN+rVV10": 2.59, "HSE06+rVV10": 2.59, "rev-vdW-DF2": 2.26, "RPBE": 1.97}, {"member": "two Se vacancies, one in each face and as close as they can be", "r²SCAN+rVV10": 2.78, "HSE06+rVV10": 2.83, "rev-vdW-DF2": 2.45, "RPBE": 2.18}], "agreement": {"margin": 0.1, "all methods": {"on_each_member's_sign": {"agree": 4, "disagree": 0}, "on_each_pair's_order": {"agree": 4, "disagree": 1, "too_close_to_tell": 1}}, "HSE06+rVV10 against r²SCAN+rVV10": {"on_each_member's_sign": {"agree": 4, "disagree": 0}, "on_each_pair's_order": {"agree": 4, "disagree": 1, "too_close_to_tell": 1}, "mean_difference": -0.115, "mean_absolute_difference_as_percent_of_the_mean_size": 5.7, "mean_absolute_difference_in_changes_between_members_as_percent_of_their_mean_size": 43.7}, "rev-vdW-DF2 against r²SCAN+rVV10": {"on_each_member's_sign": {"agree": 4, "disagree": 0}, "on_each_pair's_order": {"agree": 5, "disagree": 0, "too_close_to_tell": 1}, "mean_difference": -0.312, "mean_absolute_difference_as_percent_of_the_mean_size": 12.7, "mean_absolute_difference_in_changes_between_members_as_percent_of_their_mean_size": 13.3}, "RPBE against r²SCAN+rVV10": {"on_each_member's_sign": {"agree": 4, "disagree": 0}, "on_each_pair's_order": {"agree": 5, "disagree": 0, "too_close_to_tell": 1}, "mean_difference": -0.585, "mean_absolute_difference_as_percent_of_the_mean_size": 23.8, "mean_absolute_difference_in_changes_between_members_as_percent_of_their_mean_size": 13.0}}}]}